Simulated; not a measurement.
{"formula": "CuNiMn4Se8", "space_group": "F-43m", "property": "magnetic moments under pressure", "method": {"name": "r²SCAN, from cells of slightly less and more volume with the shape and atoms relaxed, at 0 K", "program": "dft", "known_error": "In our tests of r²SCAN on three strongly magnetic metals, the net moment's fall with pressure was within 12% of the measured one in two of them, but three times too small in YFe₂, and in 29 crystals whose d ln m/d ln V was 1 or more, another meta-GGA found no magnetic order in half, and typically differed by a factor of two in the rest."}, "notes": ["The remaining notes are on the crystal's structure and ground state.", "Without a U, r²SCAN can turn an insulating sulfide or selenide with moments into a metal, as r²SCAN did GaV₄S₈ in our tests, though most such metals had no gap in HSE06 either.", "r²SCAN can give a metal moments that are too large, or that the real one lacks, and can choose the wrong order."], "values": {"log_moment_slope_with_log_volume": 0.81, "hydrostatic_bulk_modulus_GPa": 69.5}, "structure": {"cell": {"a": 10.426}, "sites": [["Cu", "4a", 0, 0, 0], ["Ni", "4c", 0.25, 0.25, 0.25], ["Mn", "16e", 0.6252, 0.6252, 0.6252], ["Se", "16e", 0.3796, 0.3796, 0.3796], ["Se", "16e", 0.8689, 0.8689, 0.8689]], "relaxed_in": "r²SCAN", "starting_structure": "a guess, made by putting other elements into another crystal's structure, and relaxing or resizing it with learned potentials"}, "ground_state": {"method": "r²SCAN", "program": "dft", "energy_above_hull_meV_per_atom": 10, "magnetic_order": "ferrimagnetic"}, "notes_on_the_results": {"notes": ["With 2% less and more volume (steps of 0.02 in ln V), and the shape and atoms relaxed, in the same magnetic order, the pressure changes by +1.45 and −1.33 GPa, which is a bulk modulus of 69.5 GPa.", "The integral of the spin density's size, which is 1.37 μB per atom, changes by −1.66% when squeezed and by +1.60% when stretched, so d ln m/d ln V is 0.81. The net moment changes by +0.004 and −0.003 μB per formula unit."]}, "run_times": {"this_property": ["r²SCAN relaxation in a fixed cell, 3 runs (14 atoms, 7×7×7 k-mesh, spin-polarised): from 23 s (2 steps) to 30 s (3 steps) on 16 vCPUs (AMD EPYC), summing to 76 s."]}}